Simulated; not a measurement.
{"formula": "Rb3HgNp3S8", "space_group": "C2/m", "property": "orbital make-up of the electronic states", "method": {"name": "r²SCAN+rVV10, with Löwdin's projections of the states", "program": "our DFT code", "known_error": "In our tests on 61 crystals, our DFT code and VASP agreed within 0.05 eV on a centre and 1 point on a share nine times in ten, but another choice of orbitals often changes a share by 10 to 60% of itself, and typically moves a centre by 0.1 eV, or by 0.3 for an early metal's d and 0.7 for a metal's p."}, "notes": ["Our DFT code projects the states on free atoms' orbitals, made orthogonal by Löwdin's method, and our own script averages over energy, so counts and shares are approximate.", "A shell's centre is the mean energy of the middle 80% of its filled states, over all its element's atoms, and its marks are the means around their 10% and 90% points. Its count includes its share of the bonds, so a formally empty shell has one too.", "Energies are from the Fermi level, and states are counted down to −12 eV, or −17 for Rb 4p, Hg 5d, Np 6d and S 3p. A shell may have gaps between its marks, so its centre is a mean and needn't be a level. Weight in a distant band can pull a mark far out, and the centre too.", "In reality the 5f states of Np are much changed by spin–orbit coupling and by correlation, which are left out, so their figures are only a rough guide.", "Densities of states are of both spins, and are converged to about 5%, except beside narrow peaks and in dips. Those at the Fermi level are averaged over about 0.1 eV, so beside a steep edge they take in its tail.", "The empty d shell of Rb isn't projected on, though those of Ca, Sr and Ba are. So the other atoms' figures take in part of that weight, and can read up to about a fifth higher than they would beside one of those three.", "The rest of the states lies in shells that aren't named, such as most elements' outer s, or in no orbital, as between the atoms. Most metals' empty p shells aren't projected on, so their neighbours' counts and shares take in part of that weight.", "The d shell of Np is wide enough to take in part of the neighbours' states, so its weight in the filled states and at the Fermi level can be too high.", "These states are calculated without spin–orbit coupling, which would split Hg 5d and Rb 4p.", "The remaining notes are on the crystal's structure and ground state.", "A partly filled 5f shell has several states in r²SCAN, and a calculation can end in one that is up to 0.1 eV per atom above the lowest, with another gap and another ranking of the magnetic orders. An order of the 5f electrons can distort a crystal far more here than it really does: in our tests it strained a cubic one by 3.5%.", "The ground state's moments on neptunium are the spins alone, without the orbital moments that spin–orbit coupling brings. The real moments on neptunium, and their order, may be quite different, or they may vanish.", "r²SCAN+rVV10 can give a metal moments that are too large, or that the real one lacks, and can choose the wrong order."], "caution": "The crystal's structure or ground state is in some doubt; see the notes after the results.", "values": {"filled_shells": {"Rb 4p": {"electrons_per_atom": 6.0, "centre_eV": -11.5, "lower_mark_eV": -12.1, "upper_mark_eV": -11.3}, "Hg 5d": {"electrons_per_atom": 9.9, "centre_eV": -7.01, "lower_mark_eV": -7.4, "upper_mark_eV": -6.1}, "Np 6d": {"electrons_per_atom": 2.1, "centre_eV": null, "lower_mark_eV": null, "upper_mark_eV": -2.2}, "Np 5f": {"electrons_per_atom": 4.0, "centre_eV": -1.15, "lower_mark_eV": -2.5, "upper_mark_eV": -0.4}, "S 3p": {"electrons_per_atom": 4.7, "centre_eV": -2.8, "lower_mark_eV": -4.1, "upper_mark_eV": -1.6}}, "states_at_the_fermi_level_per_eV_per_atom": 0.3, "mean_states_per_eV_per_atom_in_ranges_from_the_fermi_level": {"−1.5 to 0 eV": 0.56, "−0.3 to 0 eV": 0.22, "0 to 0.3 eV": 0.19, "0 to 1.5 eV": 0.54}, "shares_at_the_fermi_level_percent": {"Np 5f": 82, "S 3p": 11, "Np 6d": 4, "the rest": 3}, "states_at_the_fermi_level_per_eV_per_atom_of_its_element": {"Hg 5d": 0.01, "Np 6d": 0.062, "Np 5f": 1.24, "S 3p": 0.062}}, "structure": {"cell": {"a": 13.564, "b": 8.424, "c": 16.023, "beta": 108.07}, "sites": [["Rb", "2a", 0, 0, 0], ["Rb", "2d", 0, 0.5, 0.5], ["Rb", "4e", 0.25, 0.25, 0], ["Rb", "4f", 0.25, 0.25, 0.5], ["Hg", "4i", 0.2495, 0, 0.2496], ["Np", "4i", 0.2501, 0, 0.7501], ["Np", "8j", 0, 0.2498, 0.2502], ["S", "4i", 0.1153, 0, 0.8479], ["S", "4i", 0.1292, 0, 0.338], ["S", "4i", 0.3709, 0, 0.1622], ["S", "4i", 0.3847, 0, 0.6519], ["S", "8j", 0.1231, 0.2822, 0.1478], ["S", "8j", 0.1236, 0.2176, 0.6482]], "relaxed_in": "r²SCAN+rVV10", "starting_structure": "a calculated one from the Alexandria database"}, "ground_state": {"method": "r²SCAN+rVV10", "program": "our DFT code", "energy_above_hull_meV_per_atom": 58, "magnetic_order": "antiferromagnetic"}, "notes_on_the_results": {"notes": ["Part of Np 6d lies far down, among the s bands, which pull its lower mark down to −12.7 eV, and can pull its centre too, which comes out at −4.80 eV, so neither is given as a value.", "Within 1.5 eV of the Fermi level the density of states, per eV and atom and averaged over about 0.1 eV, is highest (1.26) at +1.25 eV. Unaveraged, it is under 0.002, as in a gap or a very light band, from about −0.47 to −0.18 eV.", "The remaining notes are on the crystal's structure and ground state.", "The crystal's relaxation began in space group R-3m with 15 atoms in the primitive cell, and didn't keep that symmetry.", "Against the structure on which the magnetic orders were first compared, the lowest one's relaxation strains the crystal by up to 4.3% and shifts atoms by up to 0.34 Å.", "The ground state's Fermi level lies about 0.1 eV above a gap of about 0.4 eV, with 4 electrons between them for every 60 atoms. r²SCAN puts the filled 5f levels of neptunium too high and the empty ones too low, which can close a gap."]}, "run_times": {"this_property": ["Our DFT code, r²SCAN+rVV10 single point with density of states (60 atoms, 75 k-points, 320-point k-mesh for the density of states, spin-polarised): 35 min on 32 vCPUs (Intel Xeon)."]}}